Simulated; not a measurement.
{"material": "amorphous Hf₅₁Sc₃₂La₁₇ oxide", "family": "amorphous high-κ oxides", "design": {"base": "Hf", "second": "La", "second_percent": 17, "third": "Sc", "third_percent": 32, "fourth": null, "fourth_percent": 0, "nitrogen": 0}, "nominal_atomic_percent": {"Hf": 18.51, "La": 6.17, "O": 63.7, "Sc": 11.62}, "method": "The learned potential PET-MAD-S 1.6 cooled 6 melts of about 102 atoms (starting temperature 4300 to 4500 K) at 94 to 98 K/ps, with its pressure corrected to DFT's, to 45% of their starting temperature, and then to 300 K in a few ps. r²SCAN+rVV10 then relaxed each glass's atoms and volume at 0 K. Springs kept the hot anions from pairing. So fast a quench leaves more disorder than a real glass has, and the composition may really crystallise or unmix. VASP then calculated the cells in r²SCAN+rVV10 at one k-point, without spin. A cell counts as relaxed if no force is over 0.15 eV/Å. A learned potential proposes how the ions follow a strain or a field, and directions in which it slides are pinned. That can leave one cell's modulus a fifth too high. The moduli are Voigt's averages, an upper bound. Neighbours are counted within 1.32 times the cation's usual distance to its three nearest anions, and their means are over the cations. The mean bond length averages each kind of bond's median. The formation energy is from the elements' crystals and molecules, whose runs had their own cutoff and k-meshes, with no correction. The electrons' responses are plain r²SCAN's. The spectrum is of independent electrons on a finer mesh, with the empty bands raised by HSE06's shift. Tauc's line is fitted where α is 30,000 to 200,000 per cm, and no gap is given where it ends well below the cells' lowest transitions. The index is at 633 nm, from ε∞ in a finite field, with that spectrum's dispersion.", "check_against_measurements": {"summary": "Against measurements on dense films and bulk glasses of oxides and oxynitrides, this method's mean error, and its root-mean-square error in a change, were: density 1% low and 5% (45 cases); Young's modulus 18% low and 21% (29 cases); index 1% high and 3% (34 cases); dielectric constant κ 3% low and 37% (76 cases); Tauc gap 13% low and 23% (31 cases, and 1 with no value). Over amorphous materials of all sorts, they were 1% high and 2% for 50 bond lengths, and 1% high and 13% for 53 coordination numbers. No formation energy or thermal conductivity was compared.", "properties": {"density": {"bar": "met", "least_change_taken_as_resolved": "12%"}, "Young's modulus": {"bar": "missed, with an error in a change of 21% (23% among films), against a bar of 11% and 64% for predicting no change", "least_change_taken_as_resolved": "26%"}, "refractive index": {"bar": "missed, with an error in a change of 4.1% among films, against a bar of 3.5% and 19% for predicting no change", "least_change_taken_as_resolved": "7%"}, "dielectric constant κ": {"bar": "missed, with an error in a change of 37% (45% among films), against a bar of 15% and 90% for predicting no change", "least_change_taken_as_resolved": "57%"}, "Tauc gap": {"bar": "missed, with an error in a change of 23%, against a bar of 9% and 39% for predicting no change", "least_change_taken_as_resolved": "26%"}, "mean bond length": {"bar": "missed, with an error in a change of 2.7% among films, against a bar of 2% and 22% for predicting no change", "least_change_taken_as_resolved": "4%"}, "mean coordination number": {"bar": "missed, with an error in a change of 13% (15% among films), against a bar of 10% and 69% for predicting no change", "least_change_taken_as_resolved": "17%"}}}, "density_g_per_cm3": {"mean": 7.301, "standard_error": 0.056, "cells": 6}, "youngs_modulus_gpa": {"mean": 125.089, "standard_error": 6.043, "cells": 5}, "refractive_index": {"mean": 2.085, "standard_error": 0.01, "cells": 4}, "static_dielectric_constant": {"mean": 20.859, "standard_error": 1.015, "cells": 4}, "tauc_gap_ev": {"mean": 5.398, "standard_error": 0.025, "cells": 4}, "mean_coordination": {"mean": 6.285, "standard_error": 0.051, "cells": 6}, "mean_bond_length_angstrom": {"mean": 2.182, "standard_error": 0.003, "cells": 6}, "formation_energy_ev_per_atom": {"mean": -3.771, "standard_error": 0.007, "cells": 6}, "reuss_lower_bound_on_youngs_modulus_gpa": 111.192, "neighbours": {"Hf": {"O": {"number": 6.186, "median_distance_angstrom": 2.094}}, "La": {"O": {"number": 7.514, "median_distance_angstrom": 2.513}}, "O": {"Hf": {"number": 1.802, "median_distance_angstrom": 2.094}, "La": {"number": 0.716, "median_distance_angstrom": 2.513}, "Sc": {"number": 1.062, "median_distance_angstrom": 2.107}}, "Sc": {"O": {"number": 5.803, "median_distance_angstrom": 2.107}}}, "spectrum": {"note": "Near and below the gap it includes the defect states that so fast a quench leaves.", "photon_energy_ev": [4.4, 4.9, 5.4, 5.9, 6.4, 6.9, 7.4, 7.9, 8.4], "epsilon_2": [0.0, 0.0, 0.04, 0.398, 1.41, 3.016, 4.427, 5.149, 5.353]}, "notes_on_the_results": {"remarks": ["Cell 4 gave no elastic constants. They came out unstable, which this method's noise can cause.", "HSE06's highest filled and lowest empty levels at Γ, which may be a defect's, lie 5.27, 5.37, 5.38, 5.05 eV apart in the cells. It puts the six levels on each side of the gap 1.16 eV further apart, on average, than r²SCAN does.", "Tauc's line is fitted to the cells' mean r²SCAN spectrum of independent electrons, raised by that much, where α is 30,000 to 200,000 cm⁻¹. α first reaches 10,000 cm⁻¹ at 5.60 eV and 100,000 cm⁻¹ at 6.20 eV.", "The cells' own indices are 2.114, 2.079, 2.071, 2.074, and those cells' mean density is 7.308 g/cm³."]}, "run_times": ["melt and quench on the learned potential PET-MAD-S 1.6 (with VASP's single points, to correct its pressure), 6 runs (99 to 102 atoms): 7,744 to 9,690 s each on 4 vCPUs (AMD EPYC).", "r²SCAN+rVV10 relaxation in VASP, 6 runs (99 to 102 atoms): 639 to 3,854 s each on 16 vCPUs (AMD EPYC, Intel Xeon).", "r²SCAN response to a field in VASP, 4 runs (99 to 102 atoms): 2,729 to 5,316 s each on 16 vCPUs (AMD EPYC).", "r²SCAN+rVV10 force constants in VASP, 4 runs (99 to 102 atoms): 1,146 to 2,600 s each on 16 vCPUs (AMD EPYC).", "r²SCAN+rVV10 elastic constants in VASP, 5 runs (99 to 102 atoms): 1,391 to 3,482 s each on 16 vCPUs (AMD EPYC, Intel Xeon).", "HSE06 levels in VASP, 4 runs (99 to 102 atoms): 309 to 584 s each on 16 vCPUs (AMD EPYC).", "r²SCAN optical spectrum in VASP, 4 runs (99 to 102 atoms): 1,211 to 1,811 s each on 16 vCPUs (AMD EPYC).", "r²SCAN+rVV10 elastic constants in VASP, with no result: 2,197 s on 16 vCPUs (AMD EPYC)."]}